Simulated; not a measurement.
{"formula": "CaCrF6", "space_group": "R-3", "property": "dielectric response", "method": {"name": "PBEsol+U (U = 2.8 eV on Cr) perturbation theory, at 0 K, in its magnetic order", "program": "dft", "known_error": "In our tests of PBEsol on magnetic insulators, nearly all with a U, the electronic permittivity was typically 17% above the measured one (17 crystals, whose mean errors ran from 5 to 40%), and the static one typically 15% off, mostly too high, and at worst by about 43% (19, many measured at room temperature)."}, "notes": ["The indices and the reflectance, at normal incidence, hold well below the gap and above the vibrations, and the polarisability is by Clausius and Mossotti's relation. A single permittivity is a mean over directions, and the single index and the reflectance follow from the mean electronic permittivity. The principal indices are listed lowest first, and the birefringence is their spread.", "Tensors have x along a and y in the plane of a and b, and a Born tensor is that of the atom at its site's listed position, with a row for each direction of the field.", "The listed frequencies are harmonic, at Γ and transverse, with each degenerate set given once. Stability away from Γ wasn't calculated.", "The remaining notes are on the crystal's structure and ground state.", "In our tests on five chlorides and bromides, the gap in r²SCAN with a U was up to 1.5 eV too narrow. We have tested no fluoride, whose gap may be several eV too narrow.", "r²SCAN+U can choose the wrong magnetic order, or give one to a crystal that really has none."], "caution": "Some of these results are doubtful; see the notes after them.", "values": {"static_permittivity": 6.37, "electronic_permittivity": 2.45, "ionic_permittivity": 3.91, "refractive_index": 1.57, "principal_refractive_indices": [1.562, 1.562, 1.576], "birefringence": 0.014, "reflectance_below_the_gap": 0.049, "electronic_polarisability_Å3_per_formula_unit": 9.48, "static_permittivity_tensor": [[6.26, 0, 0], [0, 6.26, 0], [0, 0, 6.58]], "electronic_permittivity_tensor": [[2.44, 0, 0], [0, 2.44, 0], [0, 0, 2.48]], "born_charges_e": [{"site": "Ca", "mean": 2.81, "tensor": [[2.77, 0.37, 0], [-0.37, 2.77, 0], [0, 0, 2.9]]}, {"site": "Cr", "mean": 4.0, "tensor": [[3.97, -0.25, 0], [0.25, 3.97, 0], [0, 0, 4.06]]}, {"site": "F", "mean": -1.14, "tensor": [[-1.21, 0.55, -0.62], [0.6, -1.03, 0.54], [-0.66, 0.53, -1.16]]}], "infrared_active_frequencies_cm-1": [155, 179, 217, 240, 328, 343, 569, 570], "permittivity_that_each_adds": [0.71, 0.59, 1.02, 0.38, 0.06, 0.15, 0.67, 0.34], "other_optical_frequencies_cm-1": [73, 129, 270, 279, 396, 626], "highest_polar_longitudinal_frequency_cm-1": 693}, "structure": {"cell": {"a": 5.271, "c": 14.246}, "sites": [["Ca", "3a", 0, 0, 0], ["Cr", "3b", 0, 0, 0.5], ["F", "18f", -0.0187, 0.2721, 0.4255]], "relaxed_in": "r²SCAN+U (U = 1 eV on Cr)", "starting_structure": "a measured one from the Crystallography Open Database"}, "ground_state": {"method": "r²SCAN+U", "program": "dft", "energy_above_hull_meV_per_atom": 0, "magnetic_order": "ferromagnetic", "kind_of_order_is_decided_in_this_method": false}, "notes_on_the_results": {"notes": ["Perturbation theory here doesn't take r²SCAN+U with spin, so the crystal was relaxed again in PBEsol+U, with a U of 2.8 eV on Cr. These results are for that crystal, and the structure that is given is the one from which it began. The new cell is 6.5% larger, and its gap on the k-mesh is 1.01 eV.", "Of the 3.91 that the ions add to the mean permittivity, 1.02 comes from the vibration at 217 cm⁻¹ (kinetic energy 52% Ca and 42% F), 0.71 from that at 155 cm⁻¹ (87% F and 12% Ca) and 0.67 from that at 569 cm⁻¹ (54% F and 46% Cr). The polar vibrations' mean frequency, weighted by what each adds and taken over inverse squares, is 220 cm⁻¹.", "The lowest optical vibration's kinetic energy is 100% F, and the highest one's 100% F.", "With so narrow a gap the electronic permittivity can be far off.", "The structure's symmetry forbids piezoelectricity.", "The remaining notes are on the crystal's structure and ground state.", "The magnetic order is undecided, since the lowest states are too close to rank with confidence.", "The gap depends on the order: in r²SCAN+U and on the same k-points, another state, with opposed spins and no net moment, has a gap that is 0.10 eV wider."]}, "run_times": {"this_property": ["PBEsol+U single point, 5 runs (8 atoms, spin-polarised): from 3 s (98 k-points) to 18 s (7×7×7 k-mesh) on 4 vCPUs (AMD EPYC), summing to 35 s.", "PBEsol+U search for the lowest filling of the orbitals, 2 runs (8 atoms, 25 k-points, spin-polarised, light settings): 3 to 11 s each on 4 vCPUs (AMD EPYC).", "PBEsol+U relaxation (8 atoms, 98 k-points, spin-polarised, 8 steps): 34 s on 4 vCPUs (AMD EPYC).", "PBEsol+U single point with band energies, 2 runs (8 atoms, 7×7×7 k-mesh, spin-polarised): 12 s (bands at 90 k-points) and 17 s (bands at 63 k-points) on 4 vCPUs (AMD EPYC).", "PBEsol+U DFPT Γ-point phonons, permittivity and Born charges with their ground state (8 atoms, 6×6×6 k-mesh, 6×6×6 k-mesh for the field's response in a reduced basis, spin-polarised): 2.8 min on 16 vCPUs (AMD EPYC).", "Together these used 52 vCPU-minutes."]}}